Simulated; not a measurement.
{"formula": "Sc4As3Te", "space_group": "P6_3/mmc", "property": "electric field gradients and quadrupole couplings", "method": {"name": "r²SCAN", "program": "dft", "known_error": "In our tests on 74 crystals, 83 quadrupole couplings of various elements lay typically 10% from the measured ones, and within 25% four times in five, though small ones can be far off."}, "notes": ["The gradients are for atoms at rest. Vzz is the tensor's principal value of largest size. A coupling is the size of eQVzz/h, for the isotope's tabulated quadrupole moment Q (Stone, IAEA, INDC(NDS)-0833, 2021). A site's number counts its element's sites in the structure's order.", "Spin–orbit coupling is left out, which can move the gradients at and beside Te. In our tests it moved some heavy elements' by next to nothing, and Bi's in Bi₂Se₃ by over half."], "caution": "Some of these results are doubtful; see the notes after them.", "structure": {"cell": {"a": 3.939, "c": 25.781}, "sites": [["Sc", "4e", 0, 0, 0.1751], ["Sc", "4f", "1/3", "2/3", 0.0585], ["As", "2a", 0, 0, 0], ["As", "4f", "1/3", "2/3", 0.6206], ["Te", "2c", "1/3", "2/3", 0.25]], "relaxed_in": "r²SCAN", "starting_structure": "a guess, made by putting other elements into another crystal's structure, and relaxing or resizing it with learned potentials"}, "values": {"sites": {"Sc1": {"Vzz_1e21_V_per_m2": 0.13, "asymmetry": 0.0, "isotope": "45Sc", "quadrupole_coupling_size_MHz": 0.693, "highest_NQR_line_MHz": 0.149}, "Sc2": {"Vzz_1e21_V_per_m2": 0.17, "asymmetry": 0.0, "isotope": "45Sc", "quadrupole_coupling_size_MHz": 0.883, "highest_NQR_line_MHz": 0.189}, "As1": {"Vzz_1e21_V_per_m2": 1.19, "asymmetry": 0.0, "Vzz_axis": "along c", "isotope": "75As", "quadrupole_coupling_size_MHz": 8.98, "highest_NQR_line_MHz": 4.49}, "As2": {"Vzz_1e21_V_per_m2": 1.54, "asymmetry": 0.0, "Vzz_axis": "along c", "isotope": "75As", "quadrupole_coupling_size_MHz": 11.6, "highest_NQR_line_MHz": 5.78}, "Te": {"Vzz_1e21_V_per_m2": 3.31, "asymmetry": 0.0}}}, "ground_state": {"method": "r²SCAN", "program": "dft", "energy_above_hull_meV_per_atom": 1, "magnetic_order": "none"}, "notes_on_the_results": {"notes": ["By Löwdin's projections, As1's p orbital along the axis of Vzz holds 1.37 electrons, and the two across it 1.39 each on average; As2's p orbital along the axis of Vzz holds 1.38 electrons, and the two across it 1.40 each on average. These counts move charge from anions to cations, so they compare only between sites with like neighbours, and to about 0.03 electron. In our tests an imbalance of under 0.2 electron followed the gradient poorly.", "At Sc1, Sc2 and Te, a coarser mesh of k-points may change the gradient by up to a quarter, or by 0.04 × 10²¹ V/m² where it is small.", "The remaining notes are on the crystal's structure and ground state.", "Learned potentials relaxed some other structures of this formula and put them higher, and DFT didn't calculate them, so one may still be lower."]}, "run_times": {"this_property": ["r²SCAN single point with electric field gradients (16 atoms, 768 k-points): 15 s on 16 vCPUs (AMD EPYC).", "r²SCAN single point with electric field gradients (16 atoms, 338 k-points): 34 s on 4 vCPUs (AMD EPYC).", "r²SCAN single point (16 atoms, 338 k-points): 52 s on 4 vCPUs (AMD EPYC).", "Together these used 9.7 vCPU-minutes."]}}